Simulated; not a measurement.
{"series": "surface segregation, as the face changes (dopant: As; crystal: Si; cover: none)", "what_changes": "the face", "about": "These values are gathered from the members' own records, and the series may have further members that aren't given here. A pair of members is compared in the methods that have both. The methods disagree on it if two put it in opposite orders, each by more than any stated margin, and it's otherwise too close to tell if one is within that margin. Signs are counted likewise. A percentage is null where the mean size is within the margin. Agreement between methods doesn't show that they're right.", "quantities": [{"quantity": "the segregation energy from a deep layer to the lowest site in the outermost layer of the atoms that it replaces, with any cover left in place, in eV", "methods_and_checks": ["Plane-wave PAW DFT on slabs in the DFT code, with no zero-point terms. The structures were relaxed with r²SCAN+rVV10, and any other method is a single point on those. This sort of step missed our check against measurements. Against 6 measured segregation enthalpies on Si(001) and Ge(001), r²SCAN+rVV10 was off by 0.29 eV on average (53% of their mean size), and too low in 4. On the same structures the error was 0.30 eV (53%) in HSE06-D3(BJ), 0.26 eV (47%) in rev-vdW-DF2, 0.28 eV (51%) in RPBE. Of 9 differences over 0.3 eV between those cases, r²SCAN+rVV10 had the right sign in 8, and was off by 0.39 eV (72%) on average. The references are all one laboratory's, from growth that may not have reached equilibrium, and no compound was checked. RPBE has no dispersion term, so can put a state that dispersion binds, as it does a large adsorbed molecule, far too high. The methods' agreement is therefore also counted without it. "], "members": [{"member": "(001)-2×1", "note": "Its own record lists a doubt. Its deep reference's carrier lies at the surface, so the value depends on that depth. The program warned of one of its states in HSE06-D3(BJ).", "r²SCAN+rVV10": -1.34, "HSE06-D3(BJ)": -1.31, "rev-vdW-DF2": -1.17, "RPBE": -1.22}, {"member": "(111)-2×2 with adatoms", "note": "Its own record lists a doubt. Its deep reference's carrier lies at the surface, so the value depends on that depth.", "r²SCAN+rVV10": -0.74, "HSE06-D3(BJ)": -0.68, "rev-vdW-DF2": -0.8, "RPBE": -0.81}], "agreement": {"margin": 0.03, "all methods but RPBE": {"on_each_member's_sign": {"agree": 2, "disagree": 0}, "on_each_pair's_order": {"agree": 1, "disagree": 0}}, "all methods": {"on_each_member's_sign": {"agree": 2, "disagree": 0}, "on_each_pair's_order": {"agree": 1, "disagree": 0}}, "HSE06-D3(BJ) against r²SCAN+rVV10": {"on_each_member's_sign": {"agree": 2, "disagree": 0}, "on_each_pair's_order": {"agree": 1, "disagree": 0}, "mean_difference": 0.045, "mean_absolute_difference_as_percent_of_the_mean_size": 4.3, "mean_absolute_difference_in_changes_between_members_as_percent_of_their_mean_size": 5.0}, "rev-vdW-DF2 against r²SCAN+rVV10": {"on_each_member's_sign": {"agree": 2, "disagree": 0}, "on_each_pair's_order": {"agree": 1, "disagree": 0}, "mean_difference": 0.055, "mean_absolute_difference_as_percent_of_the_mean_size": 11.1, "mean_absolute_difference_in_changes_between_members_as_percent_of_their_mean_size": 38.3}, "RPBE against r²SCAN+rVV10": {"on_each_member's_sign": {"agree": 2, "disagree": 0}, "on_each_pair's_order": {"agree": 1, "disagree": 0}, "mean_difference": 0.025, "mean_absolute_difference_as_percent_of_the_mean_size": 9.1, "mean_absolute_difference_in_changes_between_members_as_percent_of_their_mean_size": 31.7}}}, {"quantity": "the segregation energy from a deep layer to the lowest site in the second outermost layer of the atoms that it replaces, with any cover left in place, in eV", "methods_and_checks": ["Plane-wave PAW DFT on slabs in the DFT code, with no zero-point terms. The structures were relaxed with r²SCAN+rVV10, and any other method is a single point on those. This sort of step missed our check against measurements. Against 6 measured segregation enthalpies on Si(001) and Ge(001), r²SCAN+rVV10 was off by 0.29 eV on average (53% of their mean size), and too low in 4. On the same structures the error was 0.30 eV (53%) in HSE06-D3(BJ), 0.26 eV (47%) in rev-vdW-DF2, 0.28 eV (51%) in RPBE. Of 9 differences over 0.3 eV between those cases, r²SCAN+rVV10 had the right sign in 8, and was off by 0.39 eV (72%) on average. The references are all one laboratory's, from growth that may not have reached equilibrium, and no compound was checked. RPBE has no dispersion term, so can put a state that dispersion binds, as it does a large adsorbed molecule, far too high. The methods' agreement is therefore also counted without it. "], "members": [{"member": "(001)-2×1", "note": "Its own record lists a doubt. Its deep reference's carrier lies at the surface, so the value depends on that depth. The program warned of one of its states in HSE06-D3(BJ).", "r²SCAN+rVV10": -0.33, "HSE06-D3(BJ)": -0.36, "rev-vdW-DF2": -0.33, "RPBE": -0.33}, {"member": "(111)-2×2 with adatoms", "note": "Its own record lists a doubt. Its deep reference's carrier lies at the surface, so the value depends on that depth.", "r²SCAN+rVV10": -1.44, "HSE06-D3(BJ)": -1.33, "rev-vdW-DF2": -1.34, "RPBE": -1.39}], "agreement": {"margin": 0.03, "all methods but RPBE": {"on_each_member's_sign": {"agree": 2, "disagree": 0}, "on_each_pair's_order": {"agree": 1, "disagree": 0}}, "all methods": {"on_each_member's_sign": {"agree": 2, "disagree": 0}, "on_each_pair's_order": {"agree": 1, "disagree": 0}}, "HSE06-D3(BJ) against r²SCAN+rVV10": {"on_each_member's_sign": {"agree": 2, "disagree": 0}, "on_each_pair's_order": {"agree": 1, "disagree": 0}, "mean_difference": 0.04, "mean_absolute_difference_as_percent_of_the_mean_size": 7.9, "mean_absolute_difference_in_changes_between_members_as_percent_of_their_mean_size": 12.6}, "rev-vdW-DF2 against r²SCAN+rVV10": {"on_each_member's_sign": {"agree": 2, "disagree": 0}, "on_each_pair's_order": {"agree": 1, "disagree": 0}, "mean_difference": 0.05, "mean_absolute_difference_as_percent_of_the_mean_size": 5.6, "mean_absolute_difference_in_changes_between_members_as_percent_of_their_mean_size": 9.0}, "RPBE against r²SCAN+rVV10": {"on_each_member's_sign": {"agree": 2, "disagree": 0}, "on_each_pair's_order": {"agree": 1, "disagree": 0}, "mean_difference": 0.025, "mean_absolute_difference_as_percent_of_the_mean_size": 2.8, "mean_absolute_difference_in_changes_between_members_as_percent_of_their_mean_size": 4.5}}}]}